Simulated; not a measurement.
{"formula": "TiW7", "space_group": "Im-3m", "property": "lattice thermal conductivity", "of": {"temperature_K": 300}, "method": {"name": "the phonons' Boltzmann equation with three-phonon, four-phonon and isotope scattering but none by electrons, and wave-like tunnelling between branches, on forces from r²SCAN", "program": "The DFT code, phono3py 4.13 and FourPhonon 1.3, with our own scripts for the force constants", "known_error": "In our test on six metals, against the lattice's part in published calculations that have the electrons' scattering, three came within 15% and three were about 2 to 4 times too high, and four carbides and nitrides that we checked for their high values were 4 to 9 times too high."}, "notes": ["The conductivity is the ordered model's. Scattering by disorder is left out, so the disordered alloy's may be several times lower, above all where it mixes unlike masses.", "The conductivity is a mean over directions, for the perfect lattice as it is at 0 K, whether or not that survives to this temperature.", "The force constants were fitted to the forces in 62 randomly displaced supercells, without the long-range forces of Born charges, which need a gap.", "In r²SCAN the crystal has no gap, or one of under 0.1 eV. Heat that electrons carry, which is most of a good metal's, is left out, and so is their scattering of phonons. In our test, InAs, InSb and black phosphorus, whose calculated gaps are under 0.1 eV, came within 13% of their measured conductivities. Cu, TiC and θ-TaN came within 15% of the lattice's part in published calculations that have that scattering, but W was 4 times as high. Al was about 2 to 3.5 times as high as published even without it. TiN, HfN, TaC and NbC, which were checked for their high values, were 4 to 9 times as high as published lattice parts.", "The strongest bonds set the cubic forces' share, which says little of a loosely held atom.", "The carriers' medians are weighted by the heat that each mode carries, and that of the free path needn't be the product of the other two. These medians follow whichever modes still carry the heat, so more scattering can raise them.", "Branches are counted from the lowest at each wavevector.", "The phonons' mesh has 1,331 wavevectors, and a listed mode's share of the heat is that of all its equivalent wavevectors together. The modes nearest Γ also stand for the longer waves that the mesh misses, so their shares, and those of the lowest frequencies, depend on the mesh.", "Tunnelling between branches is in the conductivity, and is left out of the shares of the heat and of the medians. Tunnelling isn't calculated again for any figure in grains, with one isotope or without four-phonon scattering.", "The grains' walls are taken to scatter every phonon.", "This cell is nearly made up of copies of a smaller one, whose branches it folds together, so tunnelling's share isn't settled. In our test, on structures that a learned potential relaxed and with its forces, practically pure MgO, Si and AlN in cells of 16 to 64 atoms got 11 to 25% less conductivity than in their own cells, and up to 22% of it counted as tunnelling, against under 1%.", "The heat capacity and the diffusivity too are the vibrations' alone.", "The supercells' electrons are smeared by 0.2 eV, which weakens any anomaly that comes from the Fermi surface.", "Wavevectors q are in the reciprocal axes of the conventional cell.", "The values leave out spin–orbit coupling."], "caution": "Some of these results are doubtful; see the notes after them.", "values": {"conductivity_W_per_m_K": 70, "isotopically_pure_conductivity_W_per_m_K": 78, "conductivity_in_100_nm_grains_W_per_m_K": 30, "lattice_thermal_diffusivity_mm2_per_s": 29, "isochoric_heat_capacity_MJ_per_m3_K": 2.46, "heat_carriers": {"median_free_path_nm": 160, "median_speed_km_per_s": 2.7, "median_lifetime_ps": 56, "percent_of_heat_capacity_that_carries_half_the_heat": 5.5}, "frequency_below_which_heat_is_carried_cm-1": {"50%": 102, "90%": 165}, "percent_of_heat_by_frequency_cm-1": {"0 to 40": 9, "40 to 60": 7, "60 to 80": 11, "80 to 100": 21, "100 to 120": 18, "120 to 140": 12, "140 to 160": 10, "160 to 180": 7, "over 180": 5}, "percent_of_heat_by_branch": {"1": 22, "2": 20, "3": 28, "4": 4, "5": 5, "6": 3, "7 to 24": 19}, "modes_that_carry_the_most_heat": [{"branch": 3, "at": "q = (1/11, 1/11, 0)", "equivalent_wavevectors": 12, "frequency_cm-1": 34, "speed_km_per_s": 5.0, "lifetime_ps": 240, "percent_of_heat": 4.4}, {"branch": 3, "at": "q = (3/11, 2/11, 1/11)", "equivalent_wavevectors": 48, "frequency_cm-1": 88, "speed_km_per_s": 4.6, "lifetime_ps": 66, "percent_of_heat": 2.7}, {"branch": 3, "at": "q = (2/11, 1/11, 1/11)", "equivalent_wavevectors": 24, "frequency_cm-1": 59, "speed_km_per_s": 4.9, "lifetime_ps": 80, "percent_of_heat": 2.2}, {"branch": 3, "at": "q = (4/11, 3/11, 1/11)", "equivalent_wavevectors": 48, "frequency_cm-1": 117, "speed_km_per_s": 4.1, "lifetime_ps": 61, "percent_of_heat": 2.1}, {"branch": 3, "at": "q = (3/11, 1/11, 0)", "equivalent_wavevectors": 24, "frequency_cm-1": 78, "speed_km_per_s": 4.9, "lifetime_ps": 60, "percent_of_heat": 1.5}, {"branch": 3, "at": "q = (4/11, 1/11, 1/11)", "equivalent_wavevectors": 24, "frequency_cm-1": 102, "speed_km_per_s": 4.6, "lifetime_ps": 64, "percent_of_heat": 1.3}, {"branch": 3, "at": "q = (4/11, 2/11, 0)", "equivalent_wavevectors": 24, "frequency_cm-1": 106, "speed_km_per_s": 4.5, "lifetime_ps": 69, "percent_of_heat": 1.3}, {"branch": 3, "at": "q = (5/11, 2/11, 1/11)", "equivalent_wavevectors": 48, "frequency_cm-1": 126, "speed_km_per_s": 3.7, "lifetime_ps": 46, "percent_of_heat": 1.3}], "heat_capacity_weighted_anharmonic_linewidth_percent_of_frequency": 0.11, "cubic_forces_at_classical_thermal_displacements_percent_of_harmonic": 7, "four_phonon_percent_of_heat_carrying_phonons_scattering": 5, "tunnelling_percent_of_conductivity": null}, "structure": {"cell": {"a": 6.325}, "sites": [["Ti", "2a", 0, 0, 0], ["W", "6b", 0, 0.5, 0.5], ["W", "8c", 0.25, 0.25, 0.25]], "relaxed_in": "r²SCAN", "starting_structure": "an ordered model of a disordered alloy, made by putting other elements into a structure from the Materials Project or the Crystallography Open Database and relaxing it with the learned potential PET-OMat"}, "ground_state": {"method": "r²SCAN", "program": "dft", "energy_above_hull_meV_per_atom": 7, "magnetic_order": "none"}, "notes_on_the_results": {"notes": ["Its phonons live so long that scattering by electrons, which is left out, may well dominate. So the conductivity may be several times too high, and fall too fast with temperature.", "The conductivity would be 7% higher without four-phonon scattering, and 5% lower in the relaxation-time approximation.", "Our own correction for the longest sound waves, which phono3py's mesh samples poorly, gives 4% of the conductivity.", "A separate calculation of its harmonic spectrum, by frozen waves, found no imaginary mode at its own wavevectors.", "The remaining notes are on the crystal's structure and ground state.", "The crystal lies 7 meV per atom above another structure of this formula, one from OQMD in space group P4/mmm."]}, "run_times": {"this_property": ["Drawing of randomly displaced supercells: 1 s on 4 vCPUs (AMD EPYC).", "r²SCAN single point, 66 runs: from 15 s (24 atoms, 45 k-points) to 2.1 min (40 atoms, 96 k-points) on 16 vCPUs, summing to 33 min.", "phono3py and FourPhonon, phonon Boltzmann transport with three-phonon scattering and randomly sampled four-phonon processes, after a fit of force constants to given forces (8 atoms, 1,331 three-phonon q-points): 98 s on 16 vCPUs (AMD EPYC).", "Together these used 9.1 vCPU-hours."]}}